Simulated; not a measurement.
{"formula": "CsEu2I5", "space_group": "P2_1/c", "property": "band gap", "method": {"name": "HSE06, without phonons or spin–orbit coupling, but for the values that name the coupling", "program": "our DFT code", "known_error": "In our tests on three rock-salt chalcogenides of divalent europium, HSE06's gap was 1 to 1.5 eV narrower than the measured one, and we have no test on its other compounds."}, "notes": ["The least direct gap is taken within one spin.", "With divalent europium this gap depends on the code: VASP's is usually about 0.3 eV narrower than our DFT code's.", "That is with the moments along c, and is only an estimate, since a magnet's band edges may be other states in the two methods.", "Coordinates of k are in the reciprocal axes of the conventional cell.", "The remaining notes are on the crystal's structure and ground state.", "r²SCAN can make the volume of a compound of divalent Eu 5% too small.", "r²SCAN puts europium's filled 4f states too high, so the real gap may be much wider than r²SCAN's.", "r²SCAN+rVV10 can choose the wrong magnetic order, or give one to a crystal that really has none."], "caution": "The crystal's structure or ground state is in some doubt; see the notes after the results.", "values": {"band_gap_eV": 3.55, "gap_type": "indirect, but nearly direct", "valence_top_at": "zone-boundary point k = (0, 0.5, 0.5)", "conduction_bottom_at": "Γ", "least_direct_gap_eV": 3.57, "least_direct_gap_at": "Γ", "band_gap_with_spin_orbit_eV": 3.24}, "structure": {"cell": {"a": 10.152, "b": 9.023, "c": 14.123, "beta": 90.41}, "sites": [["Cs", "4e", 0.0071, 0.0612, 0.3326], ["Eu", "4e", 0.2547, 0.5761, 0.4926], ["Eu", "4e", 0.4983, 0.5328, 0.1802], ["I", "4e", 0.0398, 0.1789, 0.0728], ["I", "4e", 0.2779, 0.6842, 0.7178], ["I", "4e", 0.2863, 0.1568, 0.8142], ["I", "4e", 0.291, 0.5439, 0.9975], ["I", "4e", 0.4562, 0.1642, 0.0958]], "relaxed_in": "r²SCAN+rVV10", "starting_structure": "a calculated one from the Materials Project"}, "ground_state": {"method": "r²SCAN+rVV10", "program": "our DFT code", "energy_above_hull_meV_per_atom": 0, "band_gap_eV": 1.46, "band_gap_with_spin_orbit_eV": 1.14, "magnetic_order": "ferromagnetic", "kind_of_order_is_decided_in_this_method": false}, "notes_on_the_results": {"notes": ["Both edges belong to the majority spin.", "The gap with spin–orbit coupling is HSE06's, less the 0.31 eV that the coupling takes from the gap in r²SCAN+rVV10 on this structure.", "The remaining notes are on the crystal's structure and ground state.", "The magnetic order is undecided, since the lowest states are too close to rank with confidence.", "The gap depends on the order: in r²SCAN+rVV10 and on the same k-points, another state, with opposed spins and no net moment, has a gap that is 0.06 eV wider.", "The ground state's band edges weren't searched for again with spin–orbit coupling, so its gap with that may be too wide."]}, "run_times": {"this_property": ["Our DFT code, HSE06 single point with band energies (32 atoms, 4 k-points, bands at 1 k-point, spin-polarised): 3.0 min on 32 vCPUs (Intel Xeon)."]}}